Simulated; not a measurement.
{"formula": "KScW2O8", "space_group": "C2/c", "property": "Bader charges", "method": {"name": "r²SCAN, with Bader's analysis of the density", "program": "our DFT code", "known_error": "In our tests on over 100 crystals, our DFT code's and VASP's mean charges of an element differed by 0.01 e in the median, and by about 0.3 e at most, in perchlorates, where our DFT code's match a calculation with all the electrons."}, "notes": ["Sites are numbered by element in the order of the structure's list, and are given only where an element's atoms differ by 0.05 e or more.", "A Bader charge is not an oxidation state: in a salt it's usually smaller, and in an alloy it also counts how the atoms share the space.", "Our own script averages the atoms' charges, and gives any maximum of the density on a bond between two like atoms of a non-metal or metalloid to those atoms.", "The values leave out spin–orbit coupling.", "The remaining notes are on the crystal's structure and ground state.", "In a wide-gap oxide of Ti, V, Nb, Ta, Mo or W, the gap in r²SCAN is typically 0 to 15% below the measured edge of absorption, by our tests."], "caution": "The crystal's structure or ground state is in some doubt; see the notes after the results.", "structure": {"cell": {"a": 10.669, "b": 9.993, "c": 7.37, "beta": 130.92}, "sites": [["K", "4e", 0, 0.2004, 0.25], ["Sc", "4e", 0, 0.7756, 0.25], ["W", "8f", 0.1992, 0.5001, 0.73], ["O", "8f", 0.0151, 0.3864, 0.9548], ["O", "8f", 0.131, 0.0959, 0.6985], ["O", "8f", 0.2019, 0.1536, 0.1083], ["O", "8f", 0.1914, 0.4237, 0.4437]], "relaxed_in": "r²SCAN", "starting_structure": "a calculated one from the Materials Project"}, "values": {"mean_charges_e": {"K": 0.87, "Sc": 2.18, "W": 3.1, "O": -1.16}, "charges_of_unlike_sites_e": {"O1": -1.26, "O2": -1.11, "O3": -1.13, "O4": -1.13}, "mean_basin_volumes_Å3": {"K": 17.3, "Sc": 8.7, "W": 9.0, "O": 13.1}}, "ground_state": {"method": "r²SCAN", "program": "our DFT code", "energy_above_hull_meV_per_atom": 0, "magnetic_order": "none"}, "notes_on_the_results": {"notes": ["The remaining notes are on the crystal's structure and ground state.", "Learned potentials relaxed some other structures of this formula and put them higher, and DFT didn't calculate them, so one may still be lower."]}, "run_times": {"this_property": ["Our DFT code, r²SCAN single point with Bader charges (24 atoms, 5×5×5 k-mesh): 15 s on 16 vCPUs (Intel Xeon)."]}}